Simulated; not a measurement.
{"formula": "FeSc4Br5", "space_group": "P4_2/nnm", "property": "a calculation that gave no result", "of": {"calculation": "a calculation of field gradients", "settings": {"element": "Br", "spin_orbit": false}}, "method": {"name": "a calculation of field gradients, for the crystal as relaxed in r²SCAN+rVV10", "program": "dft"}, "notes": ["The remaining notes are on the crystal's structure and ground state.", "Without a U, the gap in r²SCAN+rVV10 of a compound with moments on an open d shell can be several times too narrow.", "r²SCAN+rVV10 can choose the wrong magnetic order, or give one to a crystal that really has none."], "caution": "The crystal's structure or ground state is in some doubt; see the notes after the results.", "structure": {"origin_choice": 2, "cell": {"a": 10.946, "c": 15.996}, "sites": [["Fe", "8m", 0.1499, 0.8501, 0.1818], ["Sc", "8m", 0.1208, 0.8792, 0.341], ["Sc", "8m", 0.1373, 0.8627, 0.0282], ["Sc", "16n", 0.0709, 0.1346, 0.8254], ["Br", "8k", 0.1201, 0.1201, 0], ["Br", "8m", 0.1108, 0.8892, 0.8358], ["Br", "8m", 0.1223, 0.8777, 0.5157], ["Br", "16n", 0.1249, 0.1433, 0.3389]], "relaxed_in": "r²SCAN+rVV10", "starting_structure": "a calculated one from the Materials Project"}, "ground_state": {"method": "r²SCAN+rVV10", "program": "dft", "energy_above_hull_meV_per_atom": 0, "magnetic_order": "antiferromagnetic", "kind_of_order_is_decided_in_this_method": false}, "notes_on_the_results": {"notes": ["The electrons settled in another state when they were calculated again.", "The remaining notes are on the crystal's structure and ground state.", "The magnetic order is undecided, since the lowest states are too close to rank with confidence."]}, "run_times": {"this_calculation": ["r²SCAN+rVV10 single point with electric field gradients, 2 runs (80 atoms, 36 k-points, spin-polarised): 14 to 42 min each on 16 vCPUs."]}}